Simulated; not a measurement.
{"formula": "MgMnRh4Al2", "space_group": "P4/mmm", "property": "altermagnetism and spin splitting", "method": {"name": "r²SCAN", "program": "dft", "known_error": "Its classing of a given order agreed with a second analysis for all 137 antiferromagnets in our tests, so it is as sure as the calculated order and structure."}, "notes": ["In the calculated order, spins are opposed in half of the Mn–Mn pairs at 4.26 Å and in all at 6.02 Å. The real crystal's pattern can be another.", "The remaining notes are on the crystal's structure and ground state.", "r²SCAN can give a metal moments that are too large, or that the real one lacks, and can choose the wrong order."], "structure": {"cell": {"a": 4.258, "c": 6.024}, "sites": [["Mg", "1a", 0, 0, 0], ["Mn", "1d", 0.5, 0.5, 0.5], ["Rh", "4i", 0, 0.5, 0.2535], ["Al", "1b", 0, 0, 0.5], ["Al", "1c", 0.5, 0.5, 0]], "relaxed_in": "r²SCAN", "starting_structure": "a calculated one from the Open Quantum Materials Database"}, "values": {"is_altermagnet": false, "largest_spin_moment_within_a_sphere_μB": 3.82}, "ground_state": {"method": "r²SCAN", "program": "dft", "energy_above_hull_meV_per_atom": 0, "magnetic_order": "antiferromagnetic"}, "notes_on_the_results": {"notes": ["It isn't an altermagnet, since a translation takes one spin's atoms to the other's, which makes the two spins' bands the same at every k-point. None of the orders that were searched is one."]}}